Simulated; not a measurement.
{"formula": "CsBiSe2", "space_group": "R-3m", "property": "relaxed structure and formation energy", "method": {"name": "r²SCAN+rVV10", "program": "dft"}, "notes": ["A learned potential took the relaxation's first steps, and DFT finished it. No distortion of lower symmetry was looked for, except any that an order of spins or orbitals brings, so the crystal may be unstable against one.", "The values with spin–orbit coupling rest on a further run, with no atom moved. All the others leave it out. In our tests on four compounds of Pb, formation energies lay 0.12 eV per atom below measured enthalpies on average without the coupling, and 0.03 below with it.", "The hull is built from a list of measured and predicted phases of these elements, in the same method. Most of those were relaxed by a learned potential and then loosely by DFT, which in a few left the potential's cell as it was.", "Without spin–orbit coupling, which lowers free atoms of Tl, Pb, Bi and Po, the cohesive energy is too high.", "The formation energy is relative to bcc Cs, rhombohedral Bi and trigonal Se.", "Without spin–orbit coupling, the gap in r²SCAN+rVV10 of a compound of Pb, Bi or Po can be far wider than the real one, as it is in PbTe and Bi₂Te₃.", "With spin–orbit coupling a gap in r²SCAN+rVV10 is usually too narrow, so it needn't be nearer the real one than the gap without."], "values": {"formation_energy_eV_per_atom": -0.924, "energy_above_hull_meV_per_atom": 0, "cohesive_energy_eV_per_atom": 3.11, "band_gap_eV": 1.38, "gap_is_direct": false, "least_direct_gap_eV": 1.74, "density_g_per_cm3": 6.19, "volume_Å3_per_atom": 33.53, "magnetic_order": "none", "formation_energy_with_spin_orbit_eV_per_atom": -0.848, "band_gap_with_spin_orbit_eV": 0.9, "least_direct_gap_with_spin_orbit_eV": 1.2, "dimensions_of_bonding": 3, "is_polar": false, "nearest_neighbours_Å": {"Bi–Se": 2.97, "Cs–Se": 3.56}, "neighbours": {"Cs": "6 Se at 3.56 Å", "Bi": "6 Se at 2.97 Å [BiSe₆ octahedron]", "Se": "3 Bi at 2.97 Å and 3 Cs at 3.56 Å"}, "lowest_mixture_of_other_formulas": [{"formula": "Cs2Bi4Se7", "space_group": "P2_1/m", "share_of_atoms": 0.65, "formation_energy_eV_per_atom": -0.76, "structure_is_from": "the Materials Project"}, {"formula": "Cs3BiSe3", "space_group": "P2_13", "share_of_atoms": 0.35, "formation_energy_eV_per_atom": -1.15, "structure_is_from": "the Materials Project"}], "energy_above_that_mixture_meV_per_atom": -27}, "structure": {"cell": {"a": 4.303, "c": 25.093}, "sites": [["Cs", "3a", 0, 0, 0], ["Bi", "3b", 0, 0, 0.5], ["Se", "6c", 0, 0, 0.2315]], "relaxed_in": "r²SCAN+rVV10", "before_relaxation": {"source": "a calculated one from the Alexandria database", "space_group": "R-3m", "cell": {"a": 4.388, "c": 25.197}, "sites": [["Cs", "3a", 0, 0, 0], ["Bi", "3b", 0, 0, 0.5], ["Se", "6c", 0, 0, 0.2309]]}}, "notes_on_the_results": {"notes": ["Through its 6 Se, Bi shares edges with 6 Bi. That count leaves out Cs.", "Learned potentials relaxed some other structures of this formula and put them higher, and DFT didn't calculate them, so one may still be lower. The nearest are in space groups P2_1/c and P3m1, and are estimated to lie about 45 and 105 meV per atom higher.", "The relaxed crystal is itself among the listed phases, one built by analogy with a form of KBiSe₂.", "No moments survive from a start with parallel spins.", "The band gap is indirect, from a point near k = (0.23, 0.23, 1.5) to the zone-boundary point k = (0, 0, 1.5). The least direct gap lies at the zone-boundary point k = (0, 0, 1.5). Here k is in the reciprocal axes of the conventional cell."], "on_the_method": {"known_error": "On compounds with a large volume per atom in our tests, it missed measured formation enthalpies by 0.06 eV per atom and volumes by 1.7% on average. Its competing phases and elements may have used any of our builds. Put on one zero, their energies agreed within 0.13 meV per atom in nine of ten, but about one magnetic run in fifty ended in another state."}}, "run_times": {"relaxation_and_ground_state": ["The learned potential PET-MAD, first guess at the structure, which DFT may not use (4 atoms): 17 s on 4 vCPUs (AMD EPYC).", "r²SCAN+rVV10 single point, 3 runs (4 atoms): from 4 s (49 k-points) to 7 s (338 k-points) on 4 vCPUs, summing to 18 s.", "r²SCAN+rVV10 relaxation (4 atoms, 81 k-points, 5 steps): 12 s on 4 vCPUs (Intel Xeon).", "r²SCAN+rVV10 single point with band energies, 3 runs (4 atoms, 81 k-points): from 5 s (bands at 22 k-points) to 8 s (bands at 51 k-points) on 4 vCPUs, summing to 18 s.", "r²SCAN+rVV10+SOC single point with band energies (4 atoms, 49 k-points, bands at 10 k-points): 9 s on 4 vCPUs (Intel Xeon).", "r²SCAN+rVV10+SOC single point with band energies (4 atoms, 49 k-points, with a search for the band edges over many further k-points): 8 s on 16 vCPUs (AMD EPYC).", "Together these used 7.1 vCPU-minutes."]}}